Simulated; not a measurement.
{"formula": "SrRh2As2", "space_group": "P2_1/c", "property": "electron–phonon coupling and superconductivity", "method": {"name": "Harmonic phonons and their coupling to the electrons by linear response in PBEsol, without spin–orbit coupling, and then the isotropic Eliashberg equations, with an assumed μ* of 0.13, the conventional value (arXiv:cond-mat/9604124), which we take at the phonons' root mean square energy", "program": "dft", "known_error": "In our tests on 33 superconductors, which were without spin–orbit coupling, it missed the measured transition temperatures by a factor of about two on average, and 19 values of λ that are inferred from experiment by a factor of 1.4."}, "notes": ["The mesh of phonons stands for a supercell 11 Å wide. The electrons' smearing of 0.4 eV, with which the phonons were calculated, can hide a weak charge-density wave. For the sums over the Fermi surface, the phonons and their coupling were interpolated onto a much denser mesh.", "A transition temperature of zero means that none was found down to 0.1 K.", "It's in PBEsol since the DFT code's linear response in r²SCAN, as we've set it up, could have outlasted the time that we give a run."], "structure": {"cell": {"a": 4.227, "b": 11.388, "c": 8.436, "beta": 95.54}, "sites": [["Sr", "4e", 0.244, 0.2455, 0.1355], ["Rh", "4e", 0.2215, 0.0077, 0.8813], ["Rh", "4e", 0.3136, 0.5111, 0.8518], ["As", "4e", 0.1821, 0.5888, 0.1131], ["As", "4e", 0.2794, 0.6209, 0.6094]], "relaxed_in": "r²SCAN", "starting_structure": "a calculated one from the Materials Cloud three-dimensional crystals database, as copied in the data set Massive Atomic Diversity"}, "values": {"electron_phonon_coupling_lambda": 0.31, "lambda_by_the_element_that_moves": {"Sr": 0.07, "Rh": 0.13, "As": 0.11}, "three_lowest_branches_share_of_lambda_percent": 13, "most_strongly_coupled_share_of_the_zone_that_gives_half_of_lambda_percent": 41, "superconducting_temperature_K": 0.0, "superconducting_temperature_at_other_mu_star_K": {"0.10": 0, "0.16": 0}, "superconducting_temperature_anisotropic_K": 0.0, "sommerfeld_coefficient_with_phonon_enhancement_mJ_per_K2_per_mol_of_formula_units": 4.9, "states_of_both_spins_at_fermi_level_per_eV_per_atom": 0.31, "plasma_energy_eV": 2.4, "root_mean_square_fermi_speed_1e6_m_per_s": 0.37, "coupling_weighted_logarithmic_mean_phonon_energy_meV": 13, "coupling_weighted_root_mean_square_phonon_energy_meV": 16, "lambda_times_mean_square_phonon_energy_meV2": 84, "phonon_energy_below_which_half_of_lambda_lies_meV": 13, "highest_phonon_energy_meV": 34}, "ground_state": {"method": "r²SCAN", "program": "dft", "energy_above_hull_meV_per_atom": 0, "magnetic_order": "none"}, "notes_on_the_results": {"notes": ["The values aren't for the structure given, but for the one to which it relaxes again in PBEsol, where its volume is 3.7% smaller and its cell's proportions change by 3%.", "With an eighth of the points on the mesh for the Fermi surface, λ comes out within 1%. The density of states on the mesh for the Fermi surface is 4% below the converged one, so λ is probably about as much too low. The figure that is given for the states at the Fermi level is the converged one, and not the mesh's. The phonons' own mesh wasn't refined. At q = (0, 0, 0.5), q = (0, 0.5, 0), q = (0, 0.5, 0.5), q = (0.5, 0, −0.5), q = (0.5, 0.5, 0) and q = (0.5, 0.5, −0.5) in the reciprocal axes of the cell that is given, where a distortion would double the primitive cell, the phonons are merely interpolated, so an instability there could be missed."]}, "run_times": {"this_property": ["PBEsol single point (20 atoms, 24 k-points): 25 s on 4 vCPUs (Intel Xeon).", "PBEsol single point (20 atoms, 240 k-points): 47 s on 16 vCPUs (Intel Xeon).", "PBEsol relaxation (20 atoms, 108 k-points, 6 steps): 21 s on 16 vCPUs (AMD EPYC).", "PBEsol DFPT electron–phonon coupling with its ground state, Boltzmann resistivity and Eliashberg equations (20 atoms, 108 k-points, 4-point q-mesh, 2,048-point fine k- and q-mesh): 2.1 h on 60 vCPUs (Intel Xeon).", "Together these used 128 vCPU-hours."]}}